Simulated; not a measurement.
{"formula": "Ag2V4O11", "space_group": "C2/m", "property": "phonon spectrum", "method": {"name": "harmonic phonons by finite displacements in r²SCAN", "program": "The DFT code for the forces and phonopy 4.13 for the dynamical matrices, with our own scripts for the force constants, their interpolation and the sums", "known_error": "In our tests of r²SCAN on insulators without moments, the highest optical frequency at Γ, without any longitudinal shift, was typically 1.3% from the measured one (91 crystals) and the entropy at 298 K 1.2% (62), with nine in ten within about 6 and 4%, but one soft polar mode was 30% too low. Those tests had phonopy's usual interpolation, and not this one, which hasn't been tested against measurement. It's least sure for the softest sound waves, which it can make too stiff or too soft, and so for the displacements, above all in layers, chains or molecules."}, "notes": ["The force constants are from frozen waves at 6 distinct wavevectors, on a superlattice that is at least 7 Å across.", "The LO–TO splitting is from Born charges and ε∞ found by perturbation theory with r²SCAN.", "On a superlattice under 10 Å across the displacements may be off by 5% or more, since it has few of the long waves on which they rest.", "The sums over the modes are given whether or not the crystal survives to each temperature, and leave out anharmonicity and thermal expansion.", "An instability between the calculated wavevectors could be missed, as could a weak one to a uniform strain.", "The Debye temperature is that of a Debye spectrum with the same mean frequency, and can lie far from the usual one, which rests on the sound waves.", "Wavevectors q are in the reciprocal axes of the conventional cell.", "The remaining notes are on the crystal's structure and ground state.", "r²SCAN puts Cu's and Ag's filled d levels too high, so such a compound's gap is typically 0.8 to 1.5 eV too narrow, and can close."], "values": {"has_imaginary_modes": false, "highest_frequency_cm-1": 1027, "optical_frequencies_at_gamma_cm-1": [47, 73, 77, 83, 86, 101, 101, 108, 129, 137, 145, 153, 160, 200, 217, 222, 252, 254, 257, 257, 280, 283, 284, 284, 308, 311, 312, 322, 338, 369, 396, 429, 448, 453, 486, 491, 498, 500, 513, 644, 679, 703, 737, 828, 915, 926, 991, 1015], "frequencies_at_zone_boundary_cm-1": {"q = (1, 0, 1/2)": [32, 42, 54, 62, 67, 74, 85, 89, 95, 100, 127, 129, 141, 146, 155, 169, 207, 214, 218, 241, 253, 258, 270, 272, 280, 283, 288, 305, 309, 314, 318, 336, 373, 390, 438, 449, 479, 486, 493, 500, 501, 509, 644, 679, 699, 754, 859, 928, 929, 999, 1027], "q = (0, 0, 1/2)": [43, 44, 46, 64, 71, 74, 81, 81, 100, 108, 132, 136, 142, 156, 161, 162, 209, 211, 235, 241, 242, 254, 267, 269, 278, 286, 295, 307, 315, 315, 328, 354, 395, 426, 431, 470, 480, 481, 482, 497, 508, 508, 644, 678, 705, 812, 812, 918, 938, 1008, 1014], "q = (1/2, 1/2, 1/2)": [44, 54, 70, 80, 85, 96, 102, 117, 136, 145, 146, 155, 163, 175, 191, 200, 203, 226, 231, 237, 260, 267, 272, 290, 332, 334, 351, 373, 384, 390, 392, 401, 411, 427, 430, 436, 461, 469, 484, 487, 512, 661, 669, 773, 786, 790, 855, 912, 913, 983, 985], "q = (1, 0, 0)": [45, 50, 64, 66, 69, 74, 78, 85, 96, 120, 123, 134, 141, 145, 171, 182, 198, 217, 230, 238, 240, 252, 265, 276, 284, 285, 291, 297, 306, 323, 324, 354, 393, 404, 442, 469, 475, 480, 490, 504, 508, 510, 644, 678, 711, 770, 842, 917, 964, 986, 1019], "q = (1/2, 1/2, 0)": [50, 53, 74, 76, 77, 98, 100, 109, 143, 148, 150, 156, 156, 177, 182, 189, 223, 225, 228, 250, 257, 259, 271, 292, 333, 334, 352, 370, 387, 389, 391, 401, 410, 426, 430, 438, 460, 469, 485, 491, 510, 661, 668, 770, 782, 800, 854, 912, 913, 983, 985]}, "dispersion_cm-1": {"(ζ, 0, 0)": {"ζ = 0": [0, 0, 0, 47, 73, 77, 83, 86, 101, 101, 129, 137, 145, 147, 160, 187, 200, 217, 222, 252, 255, 257, 257, 283, 284, 284, 305, 308, 311, 322, 338, 353, 395, 396, 446, 448, 457, 486, 491, 500, 500, 513, 644, 679, 737, 764, 846, 926, 965, 992, 1015], "ζ = 1/2*": [34, 39, 48, 54, 73, 74, 79, 84, 99, 105, 125, 133, 136, 163, 168, 177, 205, 211, 228, 245, 246, 257, 265, 272, 279, 287, 299, 306, 313, 318, 329, 354, 393, 400, 442, 455, 482, 483, 489, 495, 505, 510, 644, 679, 717, 774, 843, 921, 964, 989, 1018], "ζ = 1": [45, 50, 64, 66, 69, 74, 78, 85, 96, 120, 123, 134, 141, 145, 171, 182, 198, 217, 230, 238, 240, 252, 265, 276, 284, 285, 291, 297, 306, 323, 324, 354, 393, 404, 442, 469, 475, 480, 490, 504, 508, 510, 644, 678, 711, 770, 842, 917, 964, 986, 1019]}, "(0, ζ, 0)": {"ζ = 0": [0, 0, 0, 47, 73, 77, 86, 86, 101, 101, 108, 129, 143, 145, 153, 160, 204, 217, 222, 252, 254, 257, 270, 280, 284, 284, 308, 309, 311, 312, 338, 366, 369, 396, 429, 448, 453, 491, 498, 500, 513, 644, 679, 703, 737, 793, 828, 915, 926, 991, 1015], "ζ = 1/2*": [50, 53, 73, 78, 78, 98, 100, 116, 134, 147, 147, 159, 163, 180, 186, 189, 213, 226, 233, 237, 258, 266, 272, 293, 323, 338, 356, 377, 382, 389, 393, 397, 407, 427, 430, 444, 452, 474, 481, 492, 510, 662, 668, 774, 786, 790, 855, 912, 913, 983, 985], "ζ = 1": [45, 50, 64, 66, 69, 74, 78, 85, 96, 120, 123, 134, 141, 145, 171, 182, 198, 217, 230, 238, 240, 252, 265, 276, 284, 285, 291, 297, 306, 323, 324, 354, 393, 404, 442, 469, 475, 480, 490, 504, 508, 510, 644, 678, 711, 770, 842, 917, 964, 986, 1019]}, "(0, 0, ζ)": {"ζ = 0": [0, 0, 0, 47, 73, 77, 83, 86, 101, 102, 129, 137, 137, 145, 160, 183, 200, 217, 222, 252, 254, 257, 257, 283, 284, 284, 304, 308, 311, 322, 338, 359, 396, 398, 430, 448, 482, 486, 491, 498, 500, 513, 644, 679, 737, 768, 835, 926, 927, 1007, 1015], "ζ = 1/4*": [24, 32, 42, 56, 72, 76, 82, 86, 94, 100, 126, 139, 141, 155, 160, 174, 204, 213, 229, 247, 248, 255, 261, 276, 281, 286, 300, 308, 312, 319, 331, 356, 393, 417, 430, 455, 481, 483, 490, 497, 505, 511, 644, 678, 719, 786, 830, 920, 934, 1007, 1015], "ζ = 1/2": [43, 44, 46, 64, 71, 74, 81, 81, 100, 108, 132, 136, 142, 156, 161, 162, 209, 211, 235, 241, 242, 254, 267, 269, 278, 286, 295, 307, 315, 315, 328, 354, 395, 426, 431, 470, 480, 481, 482, 497, 508, 508, 644, 678, 705, 812, 812, 918, 938, 1008, 1014]}}, "density_of_states": {"bin_width_cm-1": 100, "percent_of_modes": [14, 17, 18, 15, 14, 3, 4, 5, 2, 7, 1]}, "mean_frequency_cm-1": 370, "mean_frequency_by_element_cm-1": {"Ag": 82, "V": 352, "O": 428}, "debye_temperature_of_the_mean_frequency_K": 709, "widest_gap_cm-1": 47, "branch_groups": [{"branches": 47, "range_cm-1": [0, 862], "kinetic_energy_percent": {"O": 64, "V": 24, "Ag": 13}}, {"branches": 2, "range_cm-1": [909, 965], "kinetic_energy_percent": {"O": 77, "V": 23}}, {"branches": 2, "range_cm-1": [979, 1027], "kinetic_energy_percent": {"O": 77, "V": 23}}], "zero_point_energy_meV_per_atom": 68.8, "vibrational_free_energy_meV_per_atom": {"50 K": 68, "100 K": 66, "200 K": 55, "298 K": 37, "600 K": -55, "1000 K": -232}, "vibrational_entropy_J_per_K_mol_atoms": {"50 K": 2.1, "100 K": 6.3, "200 K": 14.6, "298 K": 21.4, "600 K": 36.2, "1000 K": 48.2}, "isochoric_heat_capacity_J_per_K_mol_atoms": {"50 K": 3.9, "100 K": 8.7, "200 K": 15.3, "298 K": 18.8, "600 K": 22.8, "1000 K": 24.1}, "isochoric_specific_heat_at_298_K_J_per_g_K": 0.536, "mean_on_site_force_constant_N_per_m": {"Ag": 55, "V": 553, "O": 235}, "rms_displacement_along_one_axis_at_298_K_Å": {"Ag": 0.124, "V": 0.079, "O": 0.1}, "rms_displacement_along_one_axis_at_0_K_Å": {"Ag": 0.047, "V": 0.04, "O": 0.061}, "rms_displacement_by_axis_at_298_K_Å": {"Ag": {"a": 0.118, "b": 0.101, "c": 0.115}, "V": {"a": 0.088, "b": 0.066, "c": 0.078}, "O": {"a": 0.1, "b": 0.099, "c": 0.101}}}, "structure": {"cell": {"a": 15.271, "b": 3.542, "c": 9.449, "beta": 127.24}, "sites": [["Ag", "4i", 0.1172, 0, 0.7261], ["V", "4i", 0.1461, 0, 0.15], ["V", "4i", 0.3663, 0, 0.5776], ["O", "2a", 0, 0, 0], ["O", "4i", 0.1652, 0, 0.4092], ["O", "4i", 0.1782, 0, 0.0172], ["O", "4i", 0.3187, 0, 0.3584], ["O", "4i", 0.3465, 0, 0.7819], ["O", "4i", 0.5005, 0, 0.3119]], "relaxed_in": "r²SCAN", "starting_structure": "a measured one from the Crystallography Open Database"}, "ground_state": {"method": "r²SCAN", "program": "dft", "energy_above_hull_meV_per_atom": 4, "magnetic_order": "none"}, "notes_on_the_results": {"notes": ["For the interpolation, each force constant, apart from the dipoles' part, which is summed by Ewald's method, is shared among its pair's periodic images, with weights that fall as the seventh power of their distance, and the shares are then adjusted to meet Born and Huang's conditions of rotational invariance and zero stress. That leaves the modes at the superlattice's own wavevectors as they were calculated.", "The optical frequencies at Γ are without the shift of the longitudinal modes, which takes none above the highest.", "The zone's boundary is listed only where a wave doubles the cell. The softest mode there has 42% of its kinetic energy on Ag, 30% on V and 28% on O.", "The dispersion's lines are in the reciprocal axes of the conventional cell, and run from Γ up to the wave that doubles the primitive cell. A point with * is interpolated, which is least sure for the lowest branches, and can make a real mode imaginary, or an imaginary one real. At ζ = 0 the longitudinal modes have their shift for that direction. On a superlattice under 10 Å across, a low mode with * can be off by half or more, as one was in our test of HfVGe."]}, "run_times": {"this_property": ["r²SCAN single point, 147 runs: from 16 s (17 atoms, 320 k-points) to 3.0 min (34 atoms, 160 k-points) on 16 vCPUs, summing to 2.7 h.", "r²SCAN DFPT permittivity and Born charges with their ground state (17 atoms, 120 k-points, further k-points of its own for the field's response): 30 s on 16 vCPUs (AMD EPYC).", "phonopy, phonon spectrum and thermal properties from given force constants (17 atoms): 9 s on 4 vCPUs (AMD EPYC).", "phonopy, phonon spectrum and thermal properties from given force constants (17 atoms): 75 s on 1 vCPU (Intel Xeon).", "phonopy, phonon density of states from given force constants (17 atoms): 31 s on 1 vCPU (Intel Xeon).", "phonopy, phonon dispersion from given force constants (17 atoms): 1 s on 1 vCPU (Intel Xeon).", "Together these used 43 vCPU-hours."]}}